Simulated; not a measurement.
{"material": "amorphous Ti₆₈Zr₃₂ oxide", "nominal_atomic_percent": {"O": 66.67, "Ti": 22.67, "Zr": 10.67}, "how_its_cells_were_made": "The learned potential PET-MAD-S 1.6 cooled 6 melts of about 102 atoms (starting temperature 3400 to 4100 K) at 74 to 90 K/ps, with its pressure corrected to DFT's, to 45% of their starting temperature, and then to 300 K in a few ps. VASP, in r²SCAN+rVV10 without spin, then relaxed each glass's atoms and volume at 0 K. Springs kept the hot anions from pairing. So fast a quench leaves more disorder than a real glass has, and the composition may really crystallise or unmix.", "cells": 6, "density": {"method": "The volume that VASP's r²SCAN+rVV10 gave after the learned potential's quench.", "known_error": "It was 4% from the measured density (root mean square) in 45 oxide glasses and dense films.", "g_per_cm3": 4.42}, "thermal_conductivity": {"method": "Calculated by the harmonic theory of Allen and Feldman, in r²SCAN+rVV10 without spin, by our plane-wave PAW DFT code. That relaxed each cell's atoms again at its volume, to 0.003 eV/Å, and found its force constants by perturbation theory, at 500 eV and Γ. They were interpolated to 4×4×4 wavevectors, with the long-ranged forces of the Born charges. A mode's diffusivity sums its couplings to the others by the heat flux, and we gave that sum's delta function a Gaussian's standard deviation of 1.2 meV, which is four spacings of the lower half of the modes. The modes have Bose–Einstein statistics, and the structure is frozen at every temperature. Anharmonicity, the long free paths of sound waves, any electrons' heat and a film's interfaces are left out.", "known_error": "It usually reads low, and it failed its check on films. For about 55 bulk oxide glasses at room temperature, it gave a median 0.8 of the measured value, and 0.65 to 1.1 for eight in ten. About a quarter of those were measured as diffusivities, which we multiplied by our own heat capacities. For 19 oxide and nitride films the median was 0.8 too, but that range was 0.5 to 1.6, and it predicted the changes between one laboratory's films no better than assuming none. In–Zn and In–Ga–Zn oxides read 0.45 to 0.75, and no oxide of Hf or Zr could be checked. Other temperatures are nearly unchecked, and the cold values can be much lower still, as Si₃N₄'s was at 100 K.", "numerical_tests": "In tests on three to fourteen oxide cells each, other k-points, a higher cutoff or HSE06 moved the value at 300 K by under 2%. Twice the atoms moved Al₂O₃'s by 2%, and SiO₂'s by −1 ± 8%. VASP's force constants, with our own sum, agreed within 3% in two cells.", "cautions": ["Some of these results are doubtful; see the notes after them."], "at_300_k_w_per_m_k": 1.1, "its_standard_error_over_the_cells": 0.02, "by_cell_at_300_k_w_per_m_k": {"1": 1.12, "2": 1.07, "3": 1.11, "4": 1.06, "5": 1.07, "6": 1.17}, "thermal_diffusivity_at_300_k_mm2_per_s": 0.425, "by_temperature_w_per_m_k": {"100 K": 0.491, "150 K": 0.723, "200 K": 0.892, "250 K": 1.01, "300 K": 1.1, "400 K": 1.21, "500 K": 1.27, "600 K": 1.31}, "notes_on_the_results": {"cautions": ["In cell 2, some interpolated modes away from Γ are imaginary, and are left out."]}}, "minimum_thermal_conductivity": {"method": "Cahill and Pohl's formula, for comparison, with the speeds of sound from Voigt's averages of VASP's r²SCAN+rVV10 elastic constants. For those a learned potential proposed how the ions follow a strain.", "known_error": "For about 75 oxides and nitrides, the value at 300 K was a median 1.0 times the measured one, and 0.7 to 1.6 for eight in ten. Such cells' Young's moduli average about a fifth under the measured ones, so the speeds are probably a tenth low.", "longitudinal_and_transverse_speeds_km_per_s": [6.24, 3.23], "at_300_k_w_per_m_k": 1.1, "at_high_temperature_w_per_m_k": 1.4}, "thermodynamics": {"method": "Our harmonic sums over the same r²SCAN+rVV10 modes of our DFT code, at constant volume.", "known_error": "They weren't checked against measurements. They leave out anharmonicity, expansion, the glass transition and the configurational entropy.", "heat_capacity_j_per_g_k": {"100 K": 0.21, "150 K": 0.343, "200 K": 0.448, "250 K": 0.527, "300 K": 0.586, "400 K": 0.661, "500 K": 0.703, "600 K": 0.729}, "vibrational_entropy_at_300_k_j_per_k_and_mole_of_atoms": 17.4, "zero_point_energy_mev_per_atom": 73.1}, "vibrations": {"method": "Our sums over the same harmonic r²SCAN+rVV10 modes and Allen–Feldman diffusivities of our DFT code, with the cells pooled. A participation ratio is 1 where all atoms share a mode's energy equally.", "known_error": "They weren't checked against measurements. In four cells of various glasses, VASP's wavenumbers agreed within about 5 cm⁻¹ (root mean square). So small a cell describes the lowest band poorly, and overstates a localised mode's participation ratio.", "columns": ["per cent of the modes", "their mean diffusivity in mm²/s", "per cent of the conductivity at 300 K", "their mean participation ratio at Γ", "per cent of the infrared intensity at Γ, by the Born charges of every cell"], "by_wavenumber_per_cm": {"0 to 50": [0.8, 1.511, 3.9, 0.12, 0.1], "50 to 100": [4.1, 0.719, 9.4, 0.3, 0.7], "100 to 150": [7.3, 0.542, 12.3, 0.35, 1.5], "150 to 200": [8.7, 0.479, 12.6, 0.41, 3.3], "200 to 250": [9.1, 0.453, 11.9, 0.46, 7.0], "250 to 300": [8.8, 0.417, 10.2, 0.47, 9.3], "300 to 350": [8.7, 0.389, 8.9, 0.49, 10.2], "350 to 400": [8.0, 0.361, 7.1, 0.45, 11.9], "400 to 450": [7.4, 0.342, 5.8, 0.44, 11.0], "450 to 500": [7.1, 0.318, 4.8, 0.41, 11.0], "500 to 550": [6.7, 0.298, 3.9, 0.37, 8.4], "550 to 600": [5.8, 0.277, 2.8, 0.34, 8.2], "600 to 650": [4.4, 0.279, 1.9, 0.32, 6.2], "650 to 700": [2.9, 0.274, 1.2, 0.3, 3.7], "700 to 750": [2.9, 0.318, 1.2, 0.32, 2.2], "750 to 800": [3.0, 0.347, 1.2, 0.28, 1.9], "800 to 850": [2.6, 0.267, 0.7, 0.2, 1.5], "850 to 900": [1.4, 0.251, 0.3, 0.12, 1.3], "900 to 950": [0.4, 0.189, 0.1, 0.07, 0.7]}}, "dielectric_response": {"method": "Perturbation theory in r²SCAN+rVV10 by our DFT code, on a shifted 2×2×2 mesh, with the ions' part from the harmonic modes at Γ. One soft mode can dominate that part in a cell, so these are medians over every cell.", "known_error": "These weren't themselves checked against measurements. In 356 oxide cells both constants were a median 2% above those of a method in VASP, whose static constant erred by about 25% against measured oxides. That one was 1.6 to 1.8 times too high for five of nine films with much La or Zr, and only 0.4 to 0.6 of the four highest measured constants, those of Nb₂O₅, SrTa₂O₆, LaLuO₃ and a bismuth borate.", "electronic_dielectric_constant": 5.22, "static_dielectric_constant": 28.0, "mean_born_charges_e": {"O": -2.62, "Ti": 5.13, "Zr": 5.44}}, "run_times": ["r²SCAN+rVV10 relaxation, perturbation theory with a field and Allen–Feldman sums in our DFT code, 6 runs (99 to 102 atoms): 529 to 652 s each on 16 vCPUs (AMD EPYC)."]}